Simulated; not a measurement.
{"series": "Sn through sheets with a divacancy", "what_changes": "the sheet", "about": "These values are gathered from the members' own records, and the series may have further members that aren't given here. A pair of members is compared in the methods that have both. The methods disagree on it if two put it in opposite orders, each by more than any stated margin, and it's otherwise too close to tell if one is within that margin. Signs are counted likewise. A percentage is null where the mean size is within the margin. Agreement between methods doesn't show that they're right.", "quantities": [{"quantity": "the barrier for one neutral atom to pass through, from where it lands on the upper face (0 where it falls into the opening; a low one can hide a deep trap, as it leaves out the energy to get away), in eV", "methods_and_checks": ["Plane-wave PAW DFT in our DFT code, on a neutral, free-standing sheet. r²SCAN+rVV10 (in TaS₂ and NbS₂, rev-vdW-DF2) relaxed the minima and paths, which the learned potential PET-MAD-S 1.6 proposed, and the other functionals are single points at its structures. The barriers are unchecked, as we found no measured one for a metal's passage through a known opening. Against related measurements, mostly on supported sheets or bulk crystals, r²SCAN+rVV10 missed two of our marks. Taking a top under the free atom's energy plus 0.3 eV as passable, it gave 4 of 5 reported outcomes (3 of them inferred with DFT's help), but not the only one that was blocked, Au at bilayer silica. For K on graphene it gave a binding 46% (0.46 eV) stronger, and a height just over 7% lower, than those on graphite, against marks of 25% and 7%. It met our marks on 6 bond lengths in graphene's holes (1.2% off on average; 4 are EXAFS fits of N-doped carbon powders) and on adatoms' sites and magnetism (5 of 6 right, but not Co's site). The search can miss a lower path or minimum. A second one, with other random starts and twice the effort, moved 5 of 58 random cases' barriers by over 0.1 eV: one down by 0.4 eV (53%), and four up by 8 to 14%. Another learned potential led DFT to a barrier over 0.1 eV lower in 2 of 27 (by 4 to 5%), and to such a deeper minimum in 1 of 28 (by 7% of its binding). Cells about twice as large moved 10 barriers by 0.05 eV on average (1.5% of their mean, but 45% of the smallest), and their binding energies by up to 7%, though the cases that depend most on the k-mesh weren't among them. In 4 cases VASP, on the same structures, differed by up to 0.02 eV in the barrier (at most 8%) and up to 0.13 eV in the binding energy (29% of that one)."], "members": [{"member": "graphene", "note": "A trap lies on the path, out of which the atom has to climb about 2.2 eV in r²SCAN+rVV10, more than the barrier from above. The highest hop stays outside the sheet, on one face, so the crossing itself is easier than the barrier. In r²SCAN+rVV10 the opening holds the atom 3.5 eV more tightly than the perfect sheet does, so getting away costs more than passing.", "r²SCAN+rVV10": 0.39, "HSE06+rVV10": 0.46, "rev-vdW-DF2": 0.42, "RPBE": 0.44}, {"member": "monolayer h-BN", "note": "In r²SCAN+rVV10 the opening holds the atom 6.3 eV more tightly than the perfect sheet does, so getting away costs more than passing.", "r²SCAN+rVV10": 1.27, "HSE06+rVV10": 1.13, "rev-vdW-DF2": 1.44, "RPBE": 1.6}], "agreement": {"margin": 0.1, "all methods": {"on_each_member's_sign": {"agree": 2, "disagree": 0}, "on_each_pair's_order": {"agree": 1, "disagree": 0}}, "HSE06+rVV10 against r²SCAN+rVV10": {"on_each_member's_sign": {"agree": 2, "disagree": 0}, "on_each_pair's_order": {"agree": 1, "disagree": 0}, "mean_difference": -0.035, "mean_absolute_difference_as_percent_of_the_mean_size": 12.7, "mean_absolute_difference_in_changes_between_members_as_percent_of_their_mean_size": 23.9}, "rev-vdW-DF2 against r²SCAN+rVV10": {"on_each_member's_sign": {"agree": 2, "disagree": 0}, "on_each_pair's_order": {"agree": 1, "disagree": 0}, "mean_difference": 0.1, "mean_absolute_difference_as_percent_of_the_mean_size": 12.0, "mean_absolute_difference_in_changes_between_members_as_percent_of_their_mean_size": 15.9}, "RPBE against r²SCAN+rVV10": {"on_each_member's_sign": {"agree": 2, "disagree": 0}, "on_each_pair's_order": {"agree": 1, "disagree": 0}, "mean_difference": 0.19, "mean_absolute_difference_as_percent_of_the_mean_size": 22.9, "mean_absolute_difference_in_changes_between_members_as_percent_of_their_mean_size": 31.8}}}, {"quantity": "the atom's binding energy in the deepest minimum that was found at the opening with the sheet's atoms in their places, from the free atom (positive where it binds), in eV", "methods_and_checks": ["Plane-wave PAW DFT in our DFT code, on a neutral, free-standing sheet. r²SCAN+rVV10 (in TaS₂ and NbS₂, rev-vdW-DF2) relaxed the minima and paths, which the learned potential PET-MAD-S 1.6 proposed, and the other functionals are single points at its structures. The barriers are unchecked, as we found no measured one for a metal's passage through a known opening. Against related measurements, mostly on supported sheets or bulk crystals, r²SCAN+rVV10 missed two of our marks. Taking a top under the free atom's energy plus 0.3 eV as passable, it gave 4 of 5 reported outcomes (3 of them inferred with DFT's help), but not the only one that was blocked, Au at bilayer silica. For K on graphene it gave a binding 46% (0.46 eV) stronger, and a height just over 7% lower, than those on graphite, against marks of 25% and 7%. It met our marks on 6 bond lengths in graphene's holes (1.2% off on average; 4 are EXAFS fits of N-doped carbon powders) and on adatoms' sites and magnetism (5 of 6 right, but not Co's site). The search can miss a lower path or minimum. A second one, with other random starts and twice the effort, moved 5 of 58 random cases' barriers by over 0.1 eV: one down by 0.4 eV (53%), and four up by 8 to 14%. Another learned potential led DFT to a barrier over 0.1 eV lower in 2 of 27 (by 4 to 5%), and to such a deeper minimum in 1 of 28 (by 7% of its binding). Cells about twice as large moved 10 barriers by 0.05 eV on average (1.5% of their mean, but 45% of the smallest), and their binding energies by up to 7%, though the cases that depend most on the k-mesh weren't among them. In 4 cases VASP, on the same structures, differed by up to 0.02 eV in the barrier (at most 8%) and up to 0.13 eV in the binding energy (29% of that one)."], "members": [{"member": "graphene", "r²SCAN+rVV10": 3.98, "HSE06+rVV10": 4.25, "rev-vdW-DF2": 3.32, "RPBE": 2.27}, {"member": "monolayer h-BN", "r²SCAN+rVV10": 6.85, "HSE06+rVV10": 7.05, "rev-vdW-DF2": 6.71, "RPBE": 5.96}], "agreement": {"margin": 0.1, "all methods": {"on_each_member's_sign": {"agree": 2, "disagree": 0}, "on_each_pair's_order": {"agree": 1, "disagree": 0}}, "HSE06+rVV10 against r²SCAN+rVV10": {"on_each_member's_sign": {"agree": 2, "disagree": 0}, "on_each_pair's_order": {"agree": 1, "disagree": 0}, "mean_difference": 0.235, "mean_absolute_difference_as_percent_of_the_mean_size": 4.3, "mean_absolute_difference_in_changes_between_members_as_percent_of_their_mean_size": 2.4}, "rev-vdW-DF2 against r²SCAN+rVV10": {"on_each_member's_sign": {"agree": 2, "disagree": 0}, "on_each_pair's_order": {"agree": 1, "disagree": 0}, "mean_difference": -0.4, "mean_absolute_difference_as_percent_of_the_mean_size": 7.4, "mean_absolute_difference_in_changes_between_members_as_percent_of_their_mean_size": 18.1}, "RPBE against r²SCAN+rVV10": {"on_each_member's_sign": {"agree": 2, "disagree": 0}, "on_each_pair's_order": {"agree": 1, "disagree": 0}, "mean_difference": -1.3, "mean_absolute_difference_as_percent_of_the_mean_size": 24.0, "mean_absolute_difference_in_changes_between_members_as_percent_of_their_mean_size": 28.6}}}]}